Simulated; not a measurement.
{"material": "amorphous B₀.₈Al₀.₂O₁.₅ on GaN", "family": "amorphous insulators on GaN and silicon carbide", "design": {"channel": "GaN", "host": "B", "guest": "Al", "share": 0.2, "nitrogen": 0}, "what": "one periodic stack of amorphous B₀.₈Al₀.₂O₁.₅ and GaN(0001), with two interfaces", "formula": "Al11Ga120B43H18N120O90", "method": "Quenched from the melt with the learned potential PET-MAD, and partly relaxed in r²SCAN with the channel's inner planes held. The barriers use this stack's line-up, HSE06 edges for the channel, and dielectric-dependent PBE0 edges for the vibrating glass. The channel is two mirrored halves, whose backs are capped with hydrogen and face each other across a gap.", "check_against_measurements": {"summary": "Barriers for holes were compared with 18 photoemission values from three groups, mostly of simple oxides on GaN. A change of insulator within one group's values was 0.63 eV off, against 1.03 eV for predicting no change, but among the metal oxides alone it was hardly better than predicting no change. Barriers for electrons failed the same check (1.6 eV off, no better than no change), and oxynitrides, the interface's own dipole and the other properties are unchecked.", "properties": {"barrier for holes": {"bar": "missed, with an error in a change of 0.63 eV, where 0.5 was allowed and predicting no change gives 1.03", "least_change_taken_as_resolved": "0.65 eV"}}, "failed": {"barrier for electrons": "an error in a change of 1.63 eV, against a bar of 0.50 and 1.60 for predicting no change"}}, "known_limit": "Against 12 measured cases on GaN and SiC, ten of this method's conduction edges were within about 0.8 eV, as often high as low. MgO's was about 3 eV too low, and that of an oxide of Al and Ti 1.5 eV too high. So a change in the barrier for electrons between insulators was no better than predicting none.", "caveats": ["By our own rule, a cell is partly crystallised if its cations' strongest Bragg peak is over half a perfect crystal's. Glassy ones have 0.15 to 0.4 of it, and some lie between.", "The hybrid's gaps of these glasses can miss those of real films by about 2 eV either way. Silica's is 9.9 eV against a measured 8.9 (Afanas'ev and Stesmans, 2000), and MgO's barriers on GaN are 2.3 eV for holes and 0.1 for electrons, against a measured 1.2 and 2.8 (Supardan and colleagues, 2019)."], "quench_ps": 13.8, "partly_crystallised": false, "strongest_bragg_peak_of_the_cations": 0.173, "barriers_ev": {"electrons": 5.258, "holes": 0.905}, "r2scan_gap_at_one_k_point_ev": 1.111, "largest_force_left_ev_angstrom": 0.097, "structure_from_learned_potential": {"lattice_angstrom": [[9.567, 5.524, 0.0], [-9.567, 5.524, 0.0], [0.0, 0.0, 48.432]], "sites_fractional": [["Ga", 0.9982, 0.4955, 0.5834], ["Ga", 0.1647, 0.8312, 0.5758], ["Ga", 0.0044, 0.0053, 0.58], ["Ga", 0.1796, 0.3392, 0.5788], ["Ga", 0.3318, 0.6702, 0.5782], ["Ga", 0.3272, 0.1592, 0.5792], ["Ga", 0.5008, 0.496, 0.577], ["Ga", 0.6698, 0.8339, 0.5774], ["Ga", 0.497, 0.0002, 0.5769], ["Ga", 0.6652, 0.3334, 0.5794], ["Ga", 0.8351, 0.6647, 0.5781], ["Ga", 0.8398, 0.1844, 0.5798], ["N", 0.1647, 0.6652, 0.5641], ["N", 0.3318, 0.9996, 0.5644], ["N", 0.1688, 0.1682, 0.5655], ["N", 0.3412, 0.5084, 0.5655], ["N", 0.5029, 0.8349, 0.5658], ["N", 0.4941, 0.3262, 0.5655], ["N", 0.6668, 0.6652, 0.5654], ["N", 0.836, 0.0083, 0.5682], ["N", 0.6658, 0.1672, 0.5663], ["N", 0.8342, 0.4976, 0.5666], ["N", 0.9984, 0.8358, 0.5662], ["N", 0.0135, 0.3394, 0.5661], ["Ga", 0.1657, 0.6653, 0.5252], ["Ga", 0.3331, 0.0004, 0.5247], ["Ga", 0.1672, 0.1671, 0.5255], ["Ga", 0.3339, 0.5012, 0.5253], ["Ga", 0.4996, 0.8327, 0.5253], ["Ga", 0.499, 0.3316, 0.5254], ["Ga", 0.6666, 0.6661, 0.5251], ["Ga", 0.8345, 0.0024, 0.5264], ["Ga", 0.667, 0.1671, 0.5257], ["Ga", 0.8348, 0.4995, 0.5263], ["Ga", 0.9997, 0.8338, 0.5255], ["Ga", 0.0027, 0.3356, 0.5261], ["N", 0.0, 0.5, 0.5125], ["N", 0.1667, 0.8333, 0.5125], ["N", 0.0, 0.0, 0.5125], ["N", 0.1667, 0.3333, 0.5125], ["N", 0.3333, 0.6667, 0.5125], ["N", 0.3333, 0.1667, 0.5125], ["N", 0.5, 0.5, 0.5125], ["N", 0.6667, 0.8333, 0.5125], ["N", 0.5, 0.0, 0.5125], ["N", 0.6667, 0.3333, 0.5125], ["N", 0.8333, 0.6667, 0.5125], ["N", 0.8333, 0.1667, 0.5125], ["Ga", 0.0, 0.5, 0.4721], ["Ga", 0.1667, 0.8333, 0.4721], ["Ga", 0.0, 0.0, 0.4721], ["Ga", 0.1667, 0.3333, 0.4721], ["Ga", 0.3333, 0.6667, 0.4721], ["Ga", 0.3333, 0.1667, 0.4721], ["Ga", 0.5, 0.5, 0.4721], ["Ga", 0.6667, 0.8333, 0.4721], ["Ga", 0.5, 0.0, 0.4721], ["Ga", 0.6667, 0.3333, 0.4721], ["Ga", 0.8333, 0.6667, 0.4721], ["Ga", 0.8333, 0.1667, 0.4721], ["N", 0.1667, 0.6667, 0.4589], ["N", 0.3333, 1.0, 0.4589], ["N", 0.1667, 0.1667, 0.4589], ["N", 0.3333, 0.5, 0.4589], ["N", 0.5, 0.8333, 0.4589], ["N", 0.5, 0.3333, 0.4589], ["N", 0.6667, 0.6667, 0.4589], ["N", 0.8333, 1.0, 0.4589], ["N", 0.6667, 0.1667, 0.4589], ["N", 0.8333, 0.5, 0.4589], ["N", 0.0, 0.8333, 0.4589], ["N", 1.0, 0.3333, 0.4589], ["Ga", 0.1667, 0.6667, 0.4184], ["Ga", 0.3333, 1.0, 0.4184], ["Ga", 0.1667, 0.1667, 0.4184], ["Ga", 0.3333, 0.5, 0.4184], ["Ga", 0.5, 0.8333, 0.4184], ["Ga", 0.5, 0.3333, 0.4184], ["Ga", 0.6667, 0.6667, 0.4184], ["Ga", 0.8333, 1.0, 0.4184], ["Ga", 0.6667, 0.1667, 0.4184], ["Ga", 0.8333, 0.5, 0.4184], ["Ga", 0.0, 0.8333, 0.4184], ["Ga", 1.0, 0.3333, 0.4184], ["N", 0.0, 0.5, 0.4052], ["N", 0.1667, 0.8333, 0.4052], ["N", 0.0, 0.0, 0.4052], ["N", 0.1667, 0.3333, 0.4052], ["N", 0.3333, 0.6667, 0.4052], ["N", 0.3333, 0.1667, 0.4052], ["N", 0.5, 0.5, 0.4052], ["N", 0.6667, 0.8333, 0.4052], ["N", 0.5, 0.0, 0.4052], ["N", 0.6667, 0.3333, 0.4052], ["N", 0.8333, 0.6667, 0.4052], ["N", 0.8333, 0.1667, 0.4052], ["Ga", 0.0, 0.5, 0.3648], ["Ga", 0.1667, 0.8333, 0.3648], ["Ga", 0.0, 0.0, 0.3648], ["Ga", 0.1667, 0.3333, 0.3648], ["Ga", 0.3333, 0.6667, 0.3648], ["Ga", 0.3333, 0.1667, 0.3648], ["Ga", 0.5, 0.5, 0.3648], ["Ga", 0.6667, 0.8333, 0.3648], ["Ga", 0.5, 0.0, 0.3648], ["Ga", 0.6667, 0.3333, 0.3648], ["Ga", 0.8333, 0.6667, 0.3648], ["Ga", 0.8333, 0.1667, 0.3648], ["N", 0.1667, 0.6667, 0.3516], ["N", 0.3333, 1.0, 0.3516], ["N", 0.1667, 0.1667, 0.3516], ["N", 0.3333, 0.5, 0.3516], ["N", 0.5, 0.8333, 0.3516], ["N", 0.5, 0.3333, 0.3516], ["N", 0.6667, 0.6667, 0.3516], ["N", 0.8333, 1.0, 0.3516], ["N", 0.6667, 0.1667, 0.3516], ["N", 0.8333, 0.5, 0.3516], ["N", 0.0, 0.8333, 0.3516], ["N", 1.0, 0.3333, 0.3516], ["H", 0.3333, 1.0, 0.3305], ["H", 0.1667, 0.1667, 0.3305], ["H", 0.3333, 0.5, 0.3305], ["H", 0.5, 0.8333, 0.3305], ["H", 0.6667, 0.6667, 0.3305], ["H", 0.6667, 0.1667, 0.3305], ["H", 0.8333, 0.5, 0.3305], ["H", 0.0, 0.8333, 0.3305], ["H", 1.0, 0.3333, 0.3305], ["Ga", 0.0013, 0.4987, 0.0013], ["Ga", 0.1649, 0.8311, 0.9984], ["Ga", 0.9997, 0.999, 0.0044], ["Ga", 0.1559, 0.3233, 0.9987], ["Ga", 0.3331, 0.668, 0.9971], ["Ga", 0.3344, 0.1637, 0.9996], ["Ga", 0.4931, 0.4947, 0.0076], ["Ga", 0.6649, 0.8307, 0.9992], ["Ga", 0.4985, 0.9981, 0.0004], ["Ga", 0.661, 0.3312, 0.0014], ["Ga", 0.8259, 0.6618, 0.0008], ["Ga", 0.833, 0.1683, 0.9996], ["N", 0.1667, 0.6664, 0.0127], ["N", 0.3291, 0.9961, 0.0131], ["N", 0.1678, 0.1627, 0.0135], ["N", 0.324, 0.4932, 0.012], ["N", 0.5014, 0.8318, 0.0129], ["N", 0.4956, 0.33, 0.0156], ["N", 0.661, 0.6632, 0.0145], ["N", 0.8316, 0.9977, 0.013], ["N", 0.6663, 0.167, 0.0131], ["N", 0.8322, 0.4988, 0.0128], ["N", 0.9943, 0.8288, 0.0125], ["N", 0.998, 0.3326, 0.0142], ["Ga", 0.1674, 0.6671, 0.053], ["Ga", 0.3326, 0.9992, 0.0533], ["Ga", 0.1682, 0.1674, 0.0539], ["Ga", 0.3297, 0.4996, 0.0536], ["Ga", 0.4999, 0.8328, 0.0531], ["Ga", 0.4994, 0.3314, 0.0553], ["Ga", 0.6673, 0.668, 0.0547], ["Ga", 0.8323, 0.9998, 0.0538], ["Ga", 0.6668, 0.1663, 0.0535], ["Ga", 0.8335, 0.4996, 0.0536], ["Ga", 0.0003, 0.8323, 0.0538], ["Ga", 0.9997, 0.3331, 0.0538], ["N", 0.0, 0.5, 0.0668], ["N", 0.1667, 0.8333, 0.0668], ["N", 0.0, 0.0, 0.0668], ["N", 0.1667, 0.3333, 0.0668], ["N", 0.3333, 0.6667, 0.0668], ["N", 0.3333, 0.1667, 0.0668], ["N", 0.5, 0.5, 0.0668], ["N", 0.6667, 0.8333, 0.0668], ["N", 0.5, 0.0, 0.0668], ["N", 0.6667, 0.3333, 0.0668], ["N", 0.8333, 0.6667, 0.0668], ["N", 0.8333, 0.1667, 0.0668], ["Ga", 0.0, 0.5, 0.1072], ["Ga", 0.1667, 0.8333, 0.1072], ["Ga", 0.0, 0.0, 0.1072], ["Ga", 0.1667, 0.3333, 0.1072], ["Ga", 0.3333, 0.6667, 0.1072], ["Ga", 0.3333, 0.1667, 0.1072], ["Ga", 0.5, 0.5, 0.1072], ["Ga", 0.6667, 0.8333, 0.1072], ["Ga", 0.5, 0.0, 0.1072], ["Ga", 0.6667, 0.3333, 0.1072], ["Ga", 0.8333, 0.6667, 0.1072], ["Ga", 0.8333, 0.1667, 0.1072], ["N", 0.1667, 0.6667, 0.1205], ["N", 0.3333, 1.0, 0.1205], ["N", 0.1667, 0.1667, 0.1205], ["N", 0.3333, 0.5, 0.1205], ["N", 0.5, 0.8333, 0.1205], ["N", 0.5, 0.3333, 0.1205], ["N", 0.6667, 0.6667, 0.1205], ["N", 0.8333, 1.0, 0.1205], ["N", 0.6667, 0.1667, 0.1205], ["N", 0.8333, 0.5, 0.1205], ["N", 0.0, 0.8333, 0.1205], ["N", 1.0, 0.3333, 0.1205], ["Ga", 0.1667, 0.6667, 0.1609], ["Ga", 0.3333, 1.0, 0.1609], ["Ga", 0.1667, 0.1667, 0.1609], ["Ga", 0.3333, 0.5, 0.1609], ["Ga", 0.5, 0.8333, 0.1609], ["Ga", 0.5, 0.3333, 0.1609], ["Ga", 0.6667, 0.6667, 0.1609], ["Ga", 0.8333, 1.0, 0.1609], ["Ga", 0.6667, 0.1667, 0.1609], ["Ga", 0.8333, 0.5, 0.1609], ["Ga", 0.0, 0.8333, 0.1609], ["Ga", 1.0, 0.3333, 0.1609], ["N", 0.0, 0.5, 0.1741], ["N", 0.1667, 0.8333, 0.1741], ["N", 0.0, 0.0, 0.1741], ["N", 0.1667, 0.3333, 0.1741], ["N", 0.3333, 0.6667, 0.1741], ["N", 0.3333, 0.1667, 0.1741], ["N", 0.5, 0.5, 0.1741], ["N", 0.6667, 0.8333, 0.1741], ["N", 0.5, 0.0, 0.1741], ["N", 0.6667, 0.3333, 0.1741], ["N", 0.8333, 0.6667, 0.1741], ["N", 0.8333, 0.1667, 0.1741], ["Ga", 0.0, 0.5, 0.2145], ["Ga", 0.1667, 0.8333, 0.2145], ["Ga", 0.0, 0.0, 0.2145], ["Ga", 0.1667, 0.3333, 0.2145], ["Ga", 0.3333, 0.6667, 0.2145], ["Ga", 0.3333, 0.1667, 0.2145], ["Ga", 0.5, 0.5, 0.2145], ["Ga", 0.6667, 0.8333, 0.2145], ["Ga", 0.5, 0.0, 0.2145], ["Ga", 0.6667, 0.3333, 0.2145], ["Ga", 0.8333, 0.6667, 0.2145], ["Ga", 0.8333, 0.1667, 0.2145], ["N", 0.1667, 0.6667, 0.2277], ["N", 0.3333, 1.0, 0.2277], ["N", 0.1667, 0.1667, 0.2277], ["N", 0.3333, 0.5, 0.2277], ["N", 0.5, 0.8333, 0.2277], ["N", 0.5, 0.3333, 0.2277], ["N", 0.6667, 0.6667, 0.2277], ["N", 0.8333, 1.0, 0.2277], ["N", 0.6667, 0.1667, 0.2277], ["N", 0.8333, 0.5, 0.2277], ["N", 0.0, 0.8333, 0.2277], ["N", 1.0, 0.3333, 0.2277], ["H", 0.3333, 1.0, 0.2488], ["H", 0.1667, 0.1667, 0.2488], ["H", 0.3333, 0.5, 0.2488], ["H", 0.5, 0.8333, 0.2488], ["H", 0.6667, 0.6667, 0.2488], ["H", 0.6667, 0.1667, 0.2488], ["H", 0.8333, 0.5, 0.2488], ["H", 0.0, 0.8333, 0.2488], ["H", 1.0, 0.3333, 0.2488], ["O", 0.6413, 0.5667, 0.6981], ["B", 0.3593, 0.4126, 0.6303], ["B", 0.0963, 0.6802, 0.9038], ["B", 0.7069, 0.9077, 0.6326], ["O", 0.5315, 0.3334, 0.7841], ["O", 0.9675, 0.6913, 0.846], ["O", 0.4576, 0.2976, 0.8619], ["B", 0.3793, 0.9163, 0.671], ["B", 0.7614, 0.7181, 0.6303], ["O", 0.4511, 0.0082, 0.6159], ["O", 0.2838, 0.4292, 0.8615], ["O", 0.823, 0.8854, 0.7424], ["O", 0.7761, 0.9628, 0.6556], ["O", 0.245, 0.3526, 0.6145], ["B", 0.9117, 0.4703, 0.9439], ["B", 0.7745, 0.3446, 0.8375], ["Al", 0.0615, 0.1251, 0.6875], ["O", 0.0023, 0.587, 0.8852], ["O", 0.9259, 0.9183, 0.8604], ["Al", 0.5835, 0.0319, 0.8934], ["B", 0.0871, 0.8431, 0.9399], ["O", 0.8279, 0.473, 0.9267], ["B", 0.5922, 0.4171, 0.6296], ["O", 0.3368, 0.2853, 0.7549], ["O", 0.7407, 0.9157, 0.8237], ["O", 0.8284, 0.2584, 0.8387], ["O", 0.2035, 0.6658, 0.9116], ["O", 0.9913, 0.472, 0.9626], ["B", 0.135, 0.4061, 0.771], ["B", 0.5059, 0.5763, 0.8022], ["O", 0.1123, 0.2789, 0.7618], ["B", 0.5224, 0.9597, 0.6319], ["B", 0.8409, 0.3031, 0.6367], ["Al", 0.1671, 0.6546, 0.7562], ["O", 0.4625, 0.9027, 0.9191], ["B", 0.973, 0.1725, 0.9527], ["B", 0.9018, 0.4801, 0.7287], ["O", 0.773, 0.1665, 0.6454], ["O", 0.771, 0.3714, 0.7365], ["O", 0.5999, 0.6898, 0.7335], ["O", 0.0613, 0.4112, 0.8526], ["O", 0.2586, 0.5854, 0.8311], ["O", 0.8127, 0.4541, 0.8548], ["O", 0.9917, 0.562, 0.7476], ["B", 0.2999, 0.9005, 0.7193], ["O", 0.2063, 0.6797, 0.7912], ["O", 0.687, 0.9831, 0.8775], ["B", 0.4764, 0.1977, 0.8669], ["O", 0.4977, 0.4615, 0.6167], ["O", 0.1625, 0.1253, 0.6586], ["O", 0.7219, 0.8097, 0.6171], ["B", 0.5524, 0.584, 0.7154], ["B", 0.0621, 0.0204, 0.8703], ["B", 0.2039, 0.4717, 0.8493], ["Al", 0.2577, 0.3808, 0.7356], ["O", 0.2731, 0.0851, 0.6181], ["O", 0.5517, 0.1769, 0.725], ["B", 0.7119, 0.7131, 0.9509], ["O", 0.4642, 0.6593, 0.9113], ["O", 0.4987, 0.0977, 0.8711], ["Al", 0.4504, 0.4551, 0.8582], ["O", 0.3479, 0.666, 0.9613], ["B", 0.4292, 0.1528, 0.7125], ["O", 0.1706, 0.0847, 0.8524], ["Al", 0.6827, 0.4895, 0.9362], ["O", 0.9921, 0.9795, 0.7077], ["O", 0.6224, 0.3543, 0.9654], ["O", 0.7734, 0.6408, 0.9633], ["O", 0.6235, 0.3327, 0.616], ["O", 0.2072, 0.5067, 0.7501], ["O", 0.9663, 0.0982, 0.9293], ["B", 0.1932, 0.7018, 0.6177], ["O", 0.9345, 0.4962, 0.7004], ["O", 0.4302, 0.2478, 0.695], ["O", 0.757, 0.6603, 0.7607], ["O", 0.1999, 0.8381, 0.615], ["O", 0.1026, 0.2523, 0.9643], ["O", 0.1089, 0.4344, 0.7963], ["B", 0.6999, 0.8011, 0.8098], ["O", 0.225, 0.1819, 0.8066], ["O", 0.487, 0.0003, 0.9641], ["O", 0.7228, 0.2871, 0.6904], ["O", 0.0482, 0.946, 0.9436], ["Al", 0.9456, 0.8186, 0.8325], ["O", 0.5766, 0.7185, 0.7965], ["O", 0.7992, 0.7492, 0.8075], ["O", 0.6228, 0.9445, 0.6178], ["B", 0.6808, 0.2792, 0.7174], ["O", 0.0649, 0.5925, 0.616], ["B", 0.8481, 0.3973, 0.6819], ["O", 0.8669, 0.3179, 0.6085], ["B", 0.5262, 0.0182, 0.9377], ["O", 0.1896, 0.2753, 0.7054], ["B", 0.4396, 0.3689, 0.7741], ["B", 0.8317, 0.1061, 0.661], ["Al", 0.8119, 0.999, 0.8551], ["Al", 0.1714, 0.1589, 0.7725], ["O", 0.0779, 0.942, 0.8128], ["B", 0.4876, 0.2913, 0.9514], ["B", 0.7717, 0.6412, 0.7874], ["O", 0.2469, 0.8114, 0.7398], ["B", 0.6656, 0.5726, 0.6706], ["B", 0.7305, 0.7518, 0.7456], ["O", 0.3106, 0.0297, 0.7187], ["O", 0.5176, 0.5236, 0.8259], ["O", 0.6911, 0.81, 0.9622], ["O", 0.7279, 0.6987, 0.6575], ["O", 0.0873, 0.0363, 0.8977], ["O", 0.3506, 0.8632, 0.6964], ["O", 0.9608, 0.1633, 0.8544], ["B", 0.9548, 0.2789, 0.8493], ["O", 0.3672, 0.4283, 0.6574], ["O", 0.4936, 0.9199, 0.6581], ["B", 0.0337, 0.0274, 0.9232], ["O", 0.8513, 0.1572, 0.9629], ["B", 0.5578, 0.6254, 0.9045], ["O", 0.5729, 0.5659, 0.882], ["O", 0.3169, 0.7026, 0.6155], ["O", 0.4128, 0.4857, 0.7138], ["O", 0.8133, 0.6543, 0.6157], ["O", 0.0299, 0.03, 0.6174], ["O", 0.0618, 0.0133, 0.7549], ["B", 0.3054, 0.9749, 0.6277], ["B", 0.6498, 0.3875, 0.8003], ["O", 0.8847, 0.4107, 0.6545], ["O", 0.665, 0.3044, 0.8188], ["B", 0.159, 0.0704, 0.8237], ["B", 0.1914, 0.5748, 0.8068], ["O", 0.6693, 0.6471, 0.9252], ["O", 0.0647, 0.7789, 0.9149], ["O", 0.437, 0.4896, 0.7798], ["O", 0.6299, 0.4533, 0.6562], ["B", 0.9302, 0.5794, 0.8621], ["Al", 0.3514, 0.3418, 0.6877], ["B", 0.9653, 0.9611, 0.7349], ["O", 0.6172, 0.1349, 0.9238], ["B", 0.1485, 0.0823, 0.6326], ["O", 0.1334, 0.8025, 0.9619], ["O", 0.3667, 0.196, 0.9629], ["O", 0.5095, 0.3638, 0.9277], ["Al", 0.3629, 0.7178, 0.9273], ["O", 0.7587, 0.5227, 0.7976], ["O", 0.3038, 0.9613, 0.6563], ["O", 0.9399, 0.1738, 0.6774]]}, "structure_after_r2scan": {"lattice_angstrom": [[9.567, 5.524, 0.0], [-9.567, 5.524, 0.0], [0.0, 0.0, 48.432]], "sites_fractional": [["Ga", 0.9967, 0.4935, 0.5838], ["Ga", 0.1644, 0.8305, 0.5762], ["Ga", 0.0037, 0.0047, 0.5801], ["Ga", 0.1781, 0.3379, 0.5793], ["Ga", 0.3313, 0.6694, 0.5784], ["Ga", 0.3264, 0.1582, 0.5796], ["Ga", 0.4995, 0.4948, 0.5777], ["Ga", 0.6691, 0.8337, 0.5779], ["Ga", 0.4968, 0.0, 0.5773], ["Ga", 0.6645, 0.3331, 0.5799], ["Ga", 0.8345, 0.6645, 0.5786], ["Ga", 0.839, 0.1841, 0.5804], ["N", 0.1647, 0.6651, 0.5642], ["N", 0.3314, 0.999, 0.5646], ["N", 0.1687, 0.1677, 0.5656], ["N", 0.3403, 0.5073, 0.5658], ["N", 0.5025, 0.8348, 0.566], ["N", 0.4934, 0.3258, 0.5657], ["N", 0.6656, 0.6646, 0.5657], ["N", 0.8353, 0.008, 0.5683], ["N", 0.6653, 0.1671, 0.5665], ["N", 0.8337, 0.4974, 0.5668], ["N", 0.9982, 0.8351, 0.5663], ["N", 0.0125, 0.3385, 0.5662], ["Ga", 0.1657, 0.6654, 0.5253], ["Ga", 0.333, 0.0004, 0.5249], ["Ga", 0.1674, 0.1673, 0.5257], ["Ga", 0.3338, 0.5011, 0.5256], ["Ga", 0.4996, 0.8328, 0.5255], ["Ga", 0.4988, 0.3315, 0.5257], ["Ga", 0.6664, 0.6659, 0.5254], ["Ga", 0.8345, 0.0025, 0.5266], ["Ga", 0.667, 0.1673, 0.5259], ["Ga", 0.8347, 0.4995, 0.5265], ["Ga", 0.9996, 0.8337, 0.5257], ["Ga", 0.0027, 0.3356, 0.5263], ["N", 0.0, 0.5, 0.5125], ["N", 0.1667, 0.8333, 0.5125], ["N", 0.0, 0.0, 0.5125], ["N", 0.1667, 0.3333, 0.5125], ["N", 0.3333, 0.6667, 0.5125], ["N", 0.3333, 0.1667, 0.5125], ["N", 0.5, 0.5, 0.5125], ["N", 0.6667, 0.8333, 0.5125], ["N", 0.5, 0.0, 0.5125], ["N", 0.6667, 0.3333, 0.5125], ["N", 0.8333, 0.6667, 0.5125], ["N", 0.8333, 0.1667, 0.5125], ["Ga", 0.0, 0.5, 0.4721], ["Ga", 0.1667, 0.8333, 0.4721], ["Ga", 0.0, 0.0, 0.4721], ["Ga", 0.1667, 0.3333, 0.4721], ["Ga", 0.3333, 0.6667, 0.4721], ["Ga", 0.3333, 0.1667, 0.4721], ["Ga", 0.5, 0.5, 0.4721], ["Ga", 0.6667, 0.8333, 0.4721], ["Ga", 0.5, 0.0, 0.4721], ["Ga", 0.6667, 0.3333, 0.4721], ["Ga", 0.8333, 0.6667, 0.4721], ["Ga", 0.8333, 0.1667, 0.4721], ["N", 0.1667, 0.6667, 0.4589], ["N", 0.3333, 1.0, 0.4589], ["N", 0.1667, 0.1667, 0.4589], ["N", 0.3333, 0.5, 0.4589], ["N", 0.5, 0.8333, 0.4589], ["N", 0.5, 0.3333, 0.4589], ["N", 0.6667, 0.6667, 0.4589], ["N", 0.8333, 1.0, 0.4589], ["N", 0.6667, 0.1667, 0.4589], ["N", 0.8333, 0.5, 0.4589], ["N", 0.0, 0.8333, 0.4589], ["N", 1.0, 0.3333, 0.4589], ["Ga", 0.1667, 0.6667, 0.4184], ["Ga", 0.3333, 1.0, 0.4184], ["Ga", 0.1667, 0.1667, 0.4184], ["Ga", 0.3333, 0.5, 0.4184], ["Ga", 0.5, 0.8333, 0.4184], ["Ga", 0.5, 0.3333, 0.4184], ["Ga", 0.6667, 0.6667, 0.4184], ["Ga", 0.8333, 1.0, 0.4184], ["Ga", 0.6667, 0.1667, 0.4184], ["Ga", 0.8333, 0.5, 0.4184], ["Ga", 0.0, 0.8333, 0.4184], ["Ga", 1.0, 0.3333, 0.4184], ["N", 0.0, 0.5, 0.4052], ["N", 0.1667, 0.8333, 0.4052], ["N", 0.0, 0.0, 0.4052], ["N", 0.1667, 0.3333, 0.4052], ["N", 0.3333, 0.6667, 0.4052], ["N", 0.3333, 0.1667, 0.4052], ["N", 0.5, 0.5, 0.4052], ["N", 0.6667, 0.8333, 0.4052], ["N", 0.5, 0.0, 0.4052], ["N", 0.6667, 0.3333, 0.4052], ["N", 0.8333, 0.6667, 0.4052], ["N", 0.8333, 0.1667, 0.4052], ["Ga", 0.0, 0.5, 0.3648], ["Ga", 0.1667, 0.8333, 0.3648], ["Ga", 0.0, 0.0, 0.3648], ["Ga", 0.1667, 0.3333, 0.3648], ["Ga", 0.3333, 0.6667, 0.3648], ["Ga", 0.3333, 0.1667, 0.3648], ["Ga", 0.5, 0.5, 0.3648], ["Ga", 0.6667, 0.8333, 0.3648], ["Ga", 0.5, 0.0, 0.3648], ["Ga", 0.6667, 0.3333, 0.3648], ["Ga", 0.8333, 0.6667, 0.3648], ["Ga", 0.8333, 0.1667, 0.3648], ["N", 0.1667, 0.6667, 0.3516], ["N", 0.3333, 1.0, 0.3516], ["N", 0.1667, 0.1667, 0.3516], ["N", 0.3333, 0.5, 0.3516], ["N", 0.5, 0.8333, 0.3516], ["N", 0.5, 0.3333, 0.3516], ["N", 0.6667, 0.6667, 0.3516], ["N", 0.8333, 1.0, 0.3516], ["N", 0.6667, 0.1667, 0.3516], ["N", 0.8333, 0.5, 0.3516], ["N", 0.0, 0.8333, 0.3516], ["N", 1.0, 0.3333, 0.3516], ["H", 0.3333, 1.0, 0.3305], ["H", 0.1667, 0.1667, 0.3305], ["H", 0.3333, 0.5, 0.3305], ["H", 0.5, 0.8333, 0.3305], ["H", 0.6667, 0.6667, 0.3305], ["H", 0.6667, 0.1667, 0.3305], ["H", 0.8333, 0.5, 0.3305], ["H", 0.0, 0.8333, 0.3305], ["H", 1.0, 0.3333, 0.3305], ["Ga", 0.0021, 0.5004, 0.001], ["Ga", 0.166, 0.8327, 0.9986], ["Ga", 0.0015, 0.0009, 0.0026], ["Ga", 0.1578, 0.3254, 0.9987], ["Ga", 0.3346, 0.6702, 0.9971], ["Ga", 0.3355, 0.1653, 0.9995], ["Ga", 0.4949, 0.4966, 0.0072], ["Ga", 0.6667, 0.8328, 0.999], ["Ga", 0.4998, 0.9997, 0.0001], ["Ga", 0.6617, 0.3328, 0.001], ["Ga", 0.8275, 0.6637, 0.0004], ["Ga", 0.8343, 0.1704, 0.9994], ["N", 0.1676, 0.6677, 0.0128], ["N", 0.3308, 0.9977, 0.0131], ["N", 0.1688, 0.164, 0.0134], ["N", 0.3257, 0.4952, 0.0121], ["N", 0.5031, 0.834, 0.0129], ["N", 0.4967, 0.3315, 0.0156], ["N", 0.6627, 0.6649, 0.0144], ["N", 0.8338, 0.0, 0.0128], ["N", 0.6677, 0.1693, 0.013], ["N", 0.8328, 0.5002, 0.0127], ["N", 0.9953, 0.8309, 0.0126], ["N", 0.9996, 0.3349, 0.0142], ["Ga", 0.1673, 0.6672, 0.0529], ["Ga", 0.3328, 0.9994, 0.0531], ["Ga", 0.1679, 0.167, 0.0536], ["Ga", 0.3297, 0.4996, 0.0534], ["Ga", 0.5003, 0.8333, 0.0529], ["Ga", 0.4994, 0.3315, 0.055], ["Ga", 0.6674, 0.6682, 0.0545], ["Ga", 0.8329, 0.0001, 0.0534], ["Ga", 0.667, 0.1666, 0.0532], ["Ga", 0.8336, 0.4998, 0.0533], ["Ga", 0.0001, 0.833, 0.0535], ["Ga", 0.9998, 0.3334, 0.0536], ["N", 0.0, 0.5, 0.0668], ["N", 0.1667, 0.8333, 0.0668], ["N", 0.0, 0.0, 0.0668], ["N", 0.1667, 0.3333, 0.0668], ["N", 0.3333, 0.6667, 0.0668], ["N", 0.3333, 0.1667, 0.0668], ["N", 0.5, 0.5, 0.0668], ["N", 0.6667, 0.8333, 0.0668], ["N", 0.5, 0.0, 0.0668], ["N", 0.6667, 0.3333, 0.0668], ["N", 0.8333, 0.6667, 0.0668], ["N", 0.8333, 0.1667, 0.0668], ["Ga", 0.0, 0.5, 0.1072], ["Ga", 0.1667, 0.8333, 0.1072], ["Ga", 0.0, 0.0, 0.1072], ["Ga", 0.1667, 0.3333, 0.1072], ["Ga", 0.3333, 0.6667, 0.1072], ["Ga", 0.3333, 0.1667, 0.1072], ["Ga", 0.5, 0.5, 0.1072], ["Ga", 0.6667, 0.8333, 0.1072], ["Ga", 0.5, 0.0, 0.1072], ["Ga", 0.6667, 0.3333, 0.1072], ["Ga", 0.8333, 0.6667, 0.1072], ["Ga", 0.8333, 0.1667, 0.1072], ["N", 0.1667, 0.6667, 0.1205], ["N", 0.3333, 1.0, 0.1205], ["N", 0.1667, 0.1667, 0.1205], ["N", 0.3333, 0.5, 0.1205], ["N", 0.5, 0.8333, 0.1205], ["N", 0.5, 0.3333, 0.1205], ["N", 0.6667, 0.6667, 0.1205], ["N", 0.8333, 1.0, 0.1205], ["N", 0.6667, 0.1667, 0.1205], ["N", 0.8333, 0.5, 0.1205], ["N", 0.0, 0.8333, 0.1205], ["N", 1.0, 0.3333, 0.1205], ["Ga", 0.1667, 0.6667, 0.1609], ["Ga", 0.3333, 1.0, 0.1609], ["Ga", 0.1667, 0.1667, 0.1609], ["Ga", 0.3333, 0.5, 0.1609], ["Ga", 0.5, 0.8333, 0.1609], ["Ga", 0.5, 0.3333, 0.1609], ["Ga", 0.6667, 0.6667, 0.1609], ["Ga", 0.8333, 1.0, 0.1609], ["Ga", 0.6667, 0.1667, 0.1609], ["Ga", 0.8333, 0.5, 0.1609], ["Ga", 0.0, 0.8333, 0.1609], ["Ga", 1.0, 0.3333, 0.1609], ["N", 0.0, 0.5, 0.1741], ["N", 0.1667, 0.8333, 0.1741], ["N", 0.0, 0.0, 0.1741], ["N", 0.1667, 0.3333, 0.1741], ["N", 0.3333, 0.6667, 0.1741], ["N", 0.3333, 0.1667, 0.1741], ["N", 0.5, 0.5, 0.1741], ["N", 0.6667, 0.8333, 0.1741], ["N", 0.5, 0.0, 0.1741], ["N", 0.6667, 0.3333, 0.1741], ["N", 0.8333, 0.6667, 0.1741], ["N", 0.8333, 0.1667, 0.1741], ["Ga", 0.0, 0.5, 0.2145], ["Ga", 0.1667, 0.8333, 0.2145], ["Ga", 0.0, 0.0, 0.2145], ["Ga", 0.1667, 0.3333, 0.2145], ["Ga", 0.3333, 0.6667, 0.2145], ["Ga", 0.3333, 0.1667, 0.2145], ["Ga", 0.5, 0.5, 0.2145], ["Ga", 0.6667, 0.8333, 0.2145], ["Ga", 0.5, 0.0, 0.2145], ["Ga", 0.6667, 0.3333, 0.2145], ["Ga", 0.8333, 0.6667, 0.2145], ["Ga", 0.8333, 0.1667, 0.2145], ["N", 0.1667, 0.6667, 0.2277], ["N", 0.3333, 1.0, 0.2277], ["N", 0.1667, 0.1667, 0.2277], ["N", 0.3333, 0.5, 0.2277], ["N", 0.5, 0.8333, 0.2277], ["N", 0.5, 0.3333, 0.2277], ["N", 0.6667, 0.6667, 0.2277], ["N", 0.8333, 1.0, 0.2277], ["N", 0.6667, 0.1667, 0.2277], ["N", 0.8333, 0.5, 0.2277], ["N", 0.0, 0.8333, 0.2277], ["N", 1.0, 0.3333, 0.2277], ["H", 0.3333, 1.0, 0.2488], ["H", 0.1667, 0.1667, 0.2488], ["H", 0.3333, 0.5, 0.2488], ["H", 0.5, 0.8333, 0.2488], ["H", 0.6667, 0.6667, 0.2488], ["H", 0.6667, 0.1667, 0.2488], ["H", 0.8333, 0.5, 0.2488], ["H", 0.0, 0.8333, 0.2488], ["H", 1.0, 0.3333, 0.2488], ["O", 0.6374, 0.5663, 0.6985], ["B", 0.3538, 0.4081, 0.6312], ["B", 0.0988, 0.6877, 0.9043], ["B", 0.7073, 0.9093, 0.6329], ["O", 0.5269, 0.3269, 0.7859], ["O", 0.9713, 0.69, 0.8453], ["O", 0.4548, 0.2933, 0.8629], ["B", 0.3835, 0.9212, 0.6717], ["B", 0.7586, 0.7172, 0.6308], ["O", 0.4518, 0.0101, 0.6161], ["O", 0.2808, 0.4242, 0.8636], ["O", 0.8215, 0.8805, 0.7421], ["O", 0.7765, 0.9621, 0.656], ["O", 0.24, 0.3512, 0.6151], ["B", 0.9122, 0.4736, 0.9432], ["B", 0.7727, 0.3443, 0.8394], ["Al", 0.0607, 0.122, 0.6886], ["O", 0.007, 0.5949, 0.8857], ["O", 0.9277, 0.9159, 0.8616], ["Al", 0.5888, 0.0322, 0.8934], ["B", 0.0881, 0.8477, 0.9406], ["O", 0.8276, 0.4753, 0.9262], ["B", 0.589, 0.4156, 0.6302], ["O", 0.3338, 0.2797, 0.7561], ["O", 0.7392, 0.9097, 0.8249], ["O", 0.8252, 0.2568, 0.8409], ["O", 0.2059, 0.6755, 0.9131], ["O", 0.9909, 0.4779, 0.9624], ["B", 0.1328, 0.4019, 0.7724], ["B", 0.5032, 0.5704, 0.8032], ["O", 0.1091, 0.2741, 0.7633], ["B", 0.5257, 0.9652, 0.6322], ["B", 0.8427, 0.3033, 0.6377], ["Al", 0.173, 0.6538, 0.7572], ["O", 0.4686, 0.9078, 0.9196], ["B", 0.9749, 0.1771, 0.9526], ["B", 0.9081, 0.4829, 0.7297], ["O", 0.7739, 0.167, 0.6465], ["O", 0.7747, 0.3795, 0.7373], ["O", 0.5981, 0.683, 0.7356], ["O", 0.0597, 0.4093, 0.8541], ["O", 0.2594, 0.5803, 0.8324], ["O", 0.8138, 0.4553, 0.8565], ["O", 0.998, 0.5637, 0.7487], ["B", 0.3062, 0.9031, 0.7208], ["O", 0.213, 0.6776, 0.7922], ["O", 0.6929, 0.9807, 0.879], ["B", 0.4769, 0.195, 0.8672], ["O", 0.4928, 0.4574, 0.6172], ["O", 0.1564, 0.1192, 0.6589], ["O", 0.7189, 0.8088, 0.6174], ["B", 0.5495, 0.5809, 0.7169], ["B", 0.0637, 0.0173, 0.8711], ["B", 0.2025, 0.4674, 0.8508], ["Al", 0.2551, 0.3757, 0.7371], ["O", 0.2711, 0.0835, 0.6184], ["O", 0.5552, 0.1854, 0.7265], ["B", 0.715, 0.7158, 0.9508], ["O", 0.4655, 0.6641, 0.9112], ["O", 0.5022, 0.0972, 0.8717], ["Al", 0.4465, 0.45, 0.859], ["O", 0.354, 0.6715, 0.9615], ["B", 0.4308, 0.1552, 0.7141], ["O", 0.1726, 0.0804, 0.8533], ["Al", 0.6816, 0.4908, 0.9355], ["O", 0.9956, 0.9762, 0.7084], ["O", 0.6219, 0.3605, 0.9654], ["O", 0.7777, 0.6442, 0.9631], ["O", 0.6242, 0.3341, 0.6164], ["O", 0.2067, 0.5019, 0.7514], ["O", 0.9665, 0.0999, 0.9298], ["B", 0.1939, 0.7011, 0.618], ["O", 0.9427, 0.4952, 0.7014], ["O", 0.4272, 0.2444, 0.6956], ["O", 0.7619, 0.6586, 0.7616], ["O", 0.2007, 0.8379, 0.6152], ["O", 0.1046, 0.255, 0.9644], ["O", 0.1087, 0.4313, 0.7977], ["B", 0.6979, 0.7948, 0.8109], ["O", 0.225, 0.181, 0.8077], ["O", 0.4932, 0.0113, 0.964], ["O", 0.725, 0.2925, 0.6914], ["O", 0.0501, 0.9512, 0.945], ["Al", 0.9441, 0.8161, 0.8331], ["O", 0.5743, 0.7125, 0.7978], ["O", 0.7963, 0.7423, 0.8085], ["O", 0.6255, 0.949, 0.618], ["B", 0.6842, 0.2863, 0.7186], ["O", 0.0657, 0.5922, 0.616], ["B", 0.8528, 0.3988, 0.6831], ["O", 0.8677, 0.3165, 0.6094], ["B", 0.5336, 0.0251, 0.9376], ["O", 0.1878, 0.2725, 0.7064], ["B", 0.4362, 0.3626, 0.7755], ["B", 0.8314, 0.105, 0.6621], ["Al", 0.8137, 0.9964, 0.8556], ["Al", 0.1683, 0.1539, 0.7738], ["O", 0.0734, 0.9418, 0.8133], ["B", 0.4869, 0.2935, 0.9511], ["B", 0.7721, 0.6358, 0.7884], ["O", 0.2546, 0.8096, 0.7407], ["B", 0.6619, 0.5715, 0.6713], ["B", 0.7314, 0.747, 0.7466], ["O", 0.3151, 0.0316, 0.7213], ["O", 0.514, 0.5175, 0.8269], ["O", 0.6969, 0.8143, 0.9623], ["O", 0.724, 0.6973, 0.6578], ["O", 0.089, 0.0367, 0.8986], ["O", 0.36, 0.8727, 0.6973], ["O", 0.9616, 0.1609, 0.8539], ["B", 0.9534, 0.2769, 0.8502], ["O", 0.362, 0.4213, 0.6582], ["O", 0.4986, 0.9266, 0.6585], ["B", 0.0356, 0.0307, 0.9238], ["O", 0.8543, 0.1657, 0.9628], ["B", 0.5557, 0.6262, 0.9044], ["O", 0.5703, 0.5632, 0.8826], ["O", 0.3176, 0.7024, 0.6156], ["O", 0.4102, 0.4822, 0.7152], ["O", 0.8117, 0.6544, 0.6161], ["O", 0.0275, 0.0276, 0.6173], ["O", 0.0588, 0.0085, 0.7561], ["B", 0.3049, 0.9744, 0.6282], ["B", 0.6457, 0.3825, 0.802], ["O", 0.8879, 0.4114, 0.6553], ["O", 0.6604, 0.3027, 0.8214], ["B", 0.1584, 0.0686, 0.8245], ["B", 0.1941, 0.5714, 0.808], ["O", 0.667, 0.6473, 0.9256], ["O", 0.0634, 0.7843, 0.9156], ["O", 0.4345, 0.4839, 0.7808], ["O", 0.6265, 0.4528, 0.6566], ["B", 0.9331, 0.5815, 0.8624], ["Al", 0.3505, 0.3409, 0.6892], ["B", 0.9652, 0.9574, 0.7356], ["O", 0.6274, 0.1393, 0.9236], ["B", 0.1447, 0.0789, 0.6329], ["O", 0.1359, 0.8061, 0.9622], ["O", 0.3664, 0.1991, 0.9629], ["O", 0.5089, 0.362, 0.927], ["Al", 0.3662, 0.7234, 0.9274], ["O", 0.7559, 0.5158, 0.7983], ["O", 0.3034, 0.9596, 0.6567], ["O", 0.9381, 0.1704, 0.6789]]}, "definitions": "The barrier for holes is the channel's valence edge less the insulator's, and that for electrons is the insulator's conduction edge less the channel's. By our own rule, the glass's valence edge passes over one filled level for every 20 anions, which in oxides usually puts it 0.2 to 0.7 eV under the highest, and with nitrogen can put it further. Its conduction edge passes over up to as many empty levels that are spread over fewer than ten atoms.", "run_times": ["r²SCAN and HSE06 on the channel's crystal (4 atoms): 11 s on 16 vCPUs (Intel Xeon).", "melt, quench and vibrations of the glass with PET-MAD, 6 runs (125 atoms): 2,141 to 2,921 s each on 4 vCPUs (AMD EPYC).", "r²SCAN relaxation of the glass in the DFT code, 6 runs (125 atoms): 354 to 1,582 s each on 16 vCPUs (AMD EPYC, Intel Xeon).", "levels of the glass in the DFT code, once with HSE06 and twice with dielectric-dependent PBE0, 6 runs (125 atoms): 179 to 398 s each on 16 vCPUs (AMD EPYC, Intel Xeon).", "melt and quench of the insulator on the channel with PET-MAD, 10 runs (312 atoms): 1,239 to 1,897 s each on 16 vCPUs (AMD EPYC).", "r²SCAN relaxation of the stack in the DFT code, 10 runs (402 atoms): 391 to 921 s each on 16 vCPUs (AMD EPYC)."]}